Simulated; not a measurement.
{"formula": "RbAgThCl6", "space_group": "P-31c", "property": "spin–orbit splittings at the band edges", "method": {"name": "r²SCAN with spin–orbit coupling", "program": "dft", "known_error": "In our tests on 11 semiconductors with no atom heavier than tellurium, r²SCAN's split-off energies were typically 5% under the measured ones (in Carrier and Wei, arXiv:cond-mat/0403409), while its gaps are usually too narrow, and its spin splittings have had only one test against measurement (Sakano et al., arXiv:1205.3005)."}, "notes": ["The bands, and so the gap, were made self-consistent with spin–orbit coupling, with no atom moved.", "The crystal has an inversion, which with time reversal keeps every level twofold, so no band's spins are split.", "Coordinates of k are in the reciprocal axes of the conventional cell.", "The remaining notes are on the crystal's structure and ground state.", "r²SCAN+rVV10 puts Cu's and Ag's filled d levels too high, so such a compound's gap is typically 1 to 2 eV too narrow, and can close.", "With spin–orbit coupling a gap in r²SCAN+rVV10 is usually too narrow, so it needn't be nearer the real one than the gap without."], "structure": {"cell": {"a": 6.905, "c": 14.572}, "sites": [["Rb", "2b", 0, 0, 0], ["Ag", "2c", "1/3", "2/3", 0.25], ["Th", "2d", "2/3", "1/3", 0.25], ["Cl", "12i", 0.0057, 0.3628, 0.6417]], "relaxed_in": "r²SCAN+rVV10", "starting_structure": "a calculated one from the Alexandria database"}, "values": {"r²SCAN_gap_without_the_coupling_eV": 3.94, "r²SCAN_gap_with_the_coupling_eV": 3.82, "valence_top_at": "near k = (0.67, −0.33, 0.33)", "conduction_bottom_at": "Γ", "valence_spin_splitting_meV": 0, "valence_spin_splitting_coefficient_α_eV_Å": 0, "conduction_spin_splitting_meV": 0, "conduction_spin_splitting_coefficient_α_eV_Å": 0}, "ground_state": {"method": "r²SCAN+rVV10", "program": "dft", "energy_above_hull_meV_per_atom": 67, "magnetic_order": "none"}, "notes_on_the_results": {"notes": ["Without the coupling, neither edge is a threefold level that lies clear of the other bands, so no split-off energy is given."]}, "run_times": {"this_property": ["r²SCAN single point, 2 runs (18 atoms): 12 s (32 k-points) and 23 s (75 k-points) on 4 vCPUs.", "r²SCAN single point with band energies (18 atoms, 32 k-points, bands at 29 k-points): 13 s on 16 vCPUs (Intel Xeon).", "r²SCAN single point with band energies (18 atoms, 32 k-points, bands at 8 k-points): 23 s on 4 vCPUs (Intel Xeon).", "r²SCAN+SOC single point with band energies (18 atoms, 32 k-points, with a search for the band edges over many further k-points): 9 s on 16 vCPUs (AMD EPYC).", "Together these used 9.7 vCPU-minutes."]}}